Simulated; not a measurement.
{"formula": "PdPt5", "space_group": "Cmmm", "property": "Bader charges", "method": {"name": "r²SCAN, with Bader's analysis of the density", "program": "our DFT code", "known_error": "In our tests on over 100 crystals, our DFT code's and VASP's mean charges of an element differed by 0.01 e in the median, and by about 0.3 e at most, in perchlorates, where our DFT code's match a calculation with all the electrons."}, "notes": ["A Bader charge is not an oxidation state: in a salt it's usually smaller, and in an alloy it also counts how the atoms share the space.", "Our own script averages the atoms' charges, and gives any maximum of the density on a bond between two like atoms of a non-metal or metalloid to those atoms.", "Electrons between the atoms, as in an electride, count as an atom's unless the density has a maximum there.", "The values leave out spin–orbit coupling."], "values": {"mean_charges_e": {"Pd": 0.15, "Pt": -0.03}, "mean_basin_volumes_Å3": {"Pd": 14.0, "Pt": 15.7}}, "structure": {"cell": {"a": 4.76, "b": 14.283, "c": 2.72}, "sites": [["Pd", "2a", 0, 0, 0], ["Pt", "2c", 0.5, 0, 0.5], ["Pt", "4i", 0, 0.3359, 0], ["Pt", "4j", 0, 0.1678, 0.5]], "relaxed_in": "r²SCAN", "starting_structure": "a calculated one from the Alexandria database"}, "ground_state": {"method": "r²SCAN", "program": "our DFT code", "energy_above_hull_meV_per_atom": 16, "magnetic_order": "none"}, "run_times": {"this_property": ["Our DFT code, r²SCAN single point with Bader charges (6 atoms, 972 k-points): 31 s on 4 vCPUs (Intel Xeon)."]}}